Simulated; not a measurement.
{"formula": "LiCa2SiN3", "space_group": "P2_1/c", "property": "lattice thermal conductivity", "of": {"temperature_K": 600}, "method": {"name": "the phonons' Boltzmann equation with three-phonon, four-phonon and isotope scattering, and wave-like tunnelling between branches, on forces from r²SCAN", "program": "The DFT code, phono3py 4.13 and FourPhonon 1.3, with our own scripts for the force constants", "known_error": "In our test of r²SCAN near 300 K on 7 crystals with such strongly damped phonons, it was typically a factor of 1.4 from the measured value, and mostly too low."}, "notes": ["The crystal is taken as perfectly ordered, and any mixing of its elements on one kind of site, as in a solid solution, would usually lower the conductivity, and greatly if their masses differ widely.", "The conductivity is a mean over directions, for the perfect lattice as it is at 0 K, whether or not that survives to this temperature.", "The force constants were fitted to the forces in 70 randomly displaced supercells, with Born charges found by perturbation theory with r²SCAN.", "The strongest bonds set the cubic forces' share, which says little of a loosely held atom.", "The carriers' medians are weighted by the heat that each mode carries, and that of the free path needn't be the product of the other two. These medians follow whichever modes still carry the heat, so more scattering can raise them.", "Branches are counted from the lowest at each wavevector.", "The phonons' mesh has 245 wavevectors, and a listed mode's share of the heat is that of all its equivalent wavevectors together. The modes nearest Γ also stand for the longer waves that the mesh misses, so their shares, and those of the lowest frequencies, depend on the mesh.", "Tunnelling between branches is in the conductivity, and is left out of the shares of the heat and of the medians.", "An element's sites are numbered in the order in which the structure lists them.", "Wavevectors q are in the reciprocal axes of the conventional cell.", "The remaining notes are on the crystal's structure and ground state.", "The gap in r²SCAN is typically 20 to 30% too narrow, by our tests."], "caution": "Some of these results are doubtful; see the notes after them.", "structure": {"cell": {"a": 6.214, "b": 5.935, "c": 9.608, "beta": 95.21}, "sites": [["Li", "4e", 0.1698, 0.1365, 0.0861], ["Ca", "4e", 0.0863, 0.6913, 0.169], ["Ca", "4e", 0.4457, 0.1313, 0.8413], ["Si", "4e", 0.3469, 0.5989, 0.9246], ["N", "4e", 0.2362, 0.0254, 0.275], ["N", "4e", 0.2382, 0.6374, 0.4512], ["N", "4e", 0.3562, 0.069, 0.5797]], "relaxed_in": "r²SCAN", "starting_structure": "a calculated one from the Materials Cloud three-dimensional crystals database, as copied in the data set Massive Atomic Diversity"}, "values": {"conductivity_W_per_m_K": 2.1, "conductivity_by_axis_W_per_m_K": {"a": 1.8, "b": 2.0, "c": 2.6}, "isotopically_pure_conductivity_W_per_m_K": 2.1, "conductivity_in_100_nm_grains_W_per_m_K": 1.9, "conductivity_by_axis_within_one_100_nm_grain_W_per_m_K": {"a": 1.6, "b": 1.9, "c": 2.3}, "frequency_below_which_heat_is_carried_in_100_nm_grains_cm-1": {"50%": 75, "90%": 353}, "percent_of_heat_by_the_lowest_three_branches_in_100_nm_grains": 64, "lattice_thermal_diffusivity_mm2_per_s": 0.71, "isochoric_heat_capacity_MJ_per_m3_K": 2.99, "heat_carriers": {"median_free_path_nm": 10, "median_speed_km_per_s": 3.7, "median_lifetime_ps": 2.5, "percent_of_heat_capacity_that_carries_half_the_heat": 0.38}, "frequency_below_which_heat_is_carried_cm-1": {"50%": 68, "90%": 311}, "percent_of_heat_by_frequency_cm-1": {"0 to 100": 70, "100 to 200": 12, "200 to 300": 7, "300 to 400": 3, "400 to 500": 2, "500 to 600": 1, "over 600": 5}, "percent_of_heat_by_branch": {"1": 22, "2": 28, "3": 20, "4": 2, "5": 2, "6": 1, "7 to 84": 26}, "modes_that_carry_the_most_heat": [{"branch": 1, "at": "q = (0, 0, 1/5)", "equivalent_wavevectors": 2, "frequency_cm-1": 31, "speed_km_per_s": 4.9, "lifetime_ps": 18, "percent_of_heat": 5.0}, {"branch": 2, "at": "q = (1/7, 0, 0)", "equivalent_wavevectors": 2, "frequency_cm-1": 32, "speed_km_per_s": 6.1, "lifetime_ps": 8.7, "percent_of_heat": 4.5}, {"branch": 3, "at": "q = (0, 1/7, 0)", "equivalent_wavevectors": 2, "frequency_cm-1": 56, "speed_km_per_s": 6.5, "lifetime_ps": 5.2, "percent_of_heat": 3.2}, {"branch": 3, "at": "q = (0, 0, 1/5)", "equivalent_wavevectors": 2, "frequency_cm-1": 57, "speed_km_per_s": 8.0, "lifetime_ps": 4.1, "percent_of_heat": 3.1}, {"branch": 2, "at": "q = (1/7, 1/7, 0)", "equivalent_wavevectors": 4, "frequency_cm-1": 51, "speed_km_per_s": 4.9, "lifetime_ps": 5.4, "percent_of_heat": 3.1}, {"branch": 3, "at": "q = (0, 1/7, 1/5)", "equivalent_wavevectors": 4, "frequency_cm-1": 83, "speed_km_per_s": 7.1, "lifetime_ps": 2.5, "percent_of_heat": 3.0}, {"branch": 2, "at": "q = (0, 0, 1/5)", "equivalent_wavevectors": 2, "frequency_cm-1": 34, "speed_km_per_s": 4.8, "lifetime_ps": 9.7, "percent_of_heat": 2.7}, {"branch": 3, "at": "q = (1/7, 0, −1/5)", "equivalent_wavevectors": 2, "frequency_cm-1": 76, "speed_km_per_s": 7.3, "lifetime_ps": 3.9, "percent_of_heat": 2.5}], "heat_capacity_weighted_anharmonic_linewidth_percent_of_frequency": 5.6, "cubic_forces_at_classical_thermal_displacements_percent_of_harmonic": 20, "four_phonon_percent_of_heat_carrying_phonons_scattering": 15, "tunnelling_percent_of_conductivity": 39}, "ground_state": {"method": "r²SCAN", "program": "dft", "energy_above_hull_meV_per_atom": 49, "magnetic_order": "none"}, "notes_on_the_results": {"notes": ["The conductivity would be 12% higher without four-phonon scattering, and unchanged in the relaxation-time approximation.", "Our own correction for the longest sound waves, which phono3py's mesh samples poorly, gives 11% of the conductivity.", "The grains' walls are taken to scatter every phonon. The conductivity in grains includes 0.84 W/(m K) of tunnelling, which was calculated again with the walls' scattering added to the modes' widths. The values by axis within one grain include tunnelling.", "Tunnelling isn't calculated again for the mean values without four-phonon scattering and with one isotope of each element, but is held at 0.84 W/(m K).", "By the fitted force constants, the lowest optical mode at Γ is 86 cm⁻¹, with 63% of its kinetic energy on Ca (39% on Ca1 and 24% on Ca2), 22% on N (10% on N3 and 10% on N2) and 12% on Li; and the lowest mode of the waves that double the cell, at q = (1/2, 0, 0), is 64 cm⁻¹, moving the atoms mostly along b, with 48% of its kinetic energy on Ca (30% on Ca2 and 17% on Ca1), 29% on N (12% on N2 and 11% on N3) and 20% on Si. A mode can be low because its atoms are heavy, so these shares needn't show which atom is held most loosely.", "At 600 K its phonons are strongly damped. Heat then also shifts their frequencies, which is left out, and can change the value by a third or more.", "A separate calculation of its harmonic spectrum, by frozen waves, found no imaginary mode at its own wavevectors."]}, "run_times": {"this_property": ["Drawing of randomly displaced supercells: 4 s on 4 vCPUs (AMD EPYC).", "r²SCAN single point, 74 runs: from 6 s (84 atoms, 4 k-points) to 27 s (140 atoms, 6 k-points) on 16 vCPUs, summing to 16 min.", "r²SCAN DFPT permittivity and Born charges with their ground state (28 atoms, 24 k-points, further k-points of its own for the field's response): 22 s on 16 vCPUs (AMD EPYC).", "phono3py and FourPhonon, phonon Boltzmann transport with three-phonon scattering and randomly sampled four-phonon processes, after a fit of force constants to given forces (28 atoms, 245 three-phonon q-points): 11 min on 16 vCPUs (AMD EPYC).", "Together these used 7.4 vCPU-hours."]}}